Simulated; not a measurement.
{"formula": "TaIr5Ga4", "space_group": "P4/mmm", "property": "Mössbauer parameters", "of": {"nucleus": "193Ir"}, "method": {"name": "r²SCAN", "program": "dft", "known_error": "These runs use's own PAW data, which differ from the ground state's."}, "notes": ["Spin–orbit coupling is left out, which can move the gradients at and beside Ta and Ir. In our tests it moved some heavy elements' by next to nothing, and Bi's in Bi₂Se₃ by over half."], "caution": "Some of these results are doubtful; see the notes after them.", "structure": {"cell": {"a": 2.943, "c": 16.404}, "sites": [["Ta", "1a", 0, 0, 0], ["Ir", "1d", 0.5, 0.5, 0.5], ["Ir", "2h", 0.5, 0.5, 0.1159], ["Ir", "2h", 0.5, 0.5, 0.3086], ["Ga", "2g", 0, 0, 0.2109], ["Ga", "2g", 0, 0, 0.4038]], "relaxed_in": "r²SCAN", "starting_structure": "a calculated one from the Alexandria database"}, "values": {"sites": {"Ir1": {"isomer_shift_mm_per_s": -1.08, "quadrupole_splitting_mm_per_s": 1.83, "Vzz_1e21_V_per_m2": 11.9, "asymmetry": 0, "Vzz_axis": "along c"}, "Ir2": {"isomer_shift_mm_per_s": 0.05, "quadrupole_splitting_mm_per_s": 0.5, "Vzz_1e21_V_per_m2": 3.25, "asymmetry": 0, "Vzz_axis": "along c"}, "Ir3": {"isomer_shift_mm_per_s": -1.14, "quadrupole_splitting_mm_per_s": 1.47, "Vzz_1e21_V_per_m2": 9.56, "asymmetry": 0, "Vzz_axis": "along c"}}, "mean_isomer_shift_mm_per_s": -0.65}, "ground_state": {"method": "r²SCAN", "program": "dft", "energy_above_hull_meV_per_atom": 86, "magnetic_order": "none"}, "notes_on_the_results": {"notes": ["The parameters are for atoms at rest. Velocities are for the γ ray of 73 keV. The splitting has the sign of eQVzz, for the ground level's tabulated quadrupole moment Q of +751 mb (Stone, IAEA, INDC(NDS)-0833, 2021). A site's number counts its element's sites in the structure's order.", "At Ir2, a coarser mesh of k-points changes the quadrupole splitting by 0.03 mm/s.", "By Löwdin's projections in the DFT code, Ir1's d orbitals hold 8.14 electrons, and dxy + dx²−y² − (dxz + dyz)/2 − dz² is −0.01, with z along the axis of Vzz; Ir2's d orbitals hold 8.04 electrons, and dxy + dx²−y² − (dxz + dyz)/2 − dz² is −0.06, with z along the axis of Vzz; Ir3's d orbitals hold 8.15 electrons, and dxy + dx²−y² − (dxz + dyz)/2 − dz² is −0.02, with z along the axis of Vzz. These counts move charge from anions to cations, so they compare only between sites with like neighbours, and to about 0.03 electron. A positive imbalance makes Vzz more positive, but uneven p orbitals, which aren't counted, often outweigh it.", "The isomer shift is against Ir metal, from the density at the nucleus by a straight line that is fitted to the measured shifts of 7 sites. So few sites make the known error itself unsure, and five of them are complex ions, which we calculated in salts of our own choice."]}, "run_times": {"this_property": ["r²SCAN single point with electric field gradients (10 atoms, 2,904 k-points): 88 s on 4 vCPUs (Intel Xeon).", "r²SCAN single point with electric field gradients on a coarser k-mesh as a check (10 atoms, 1,350 k-points): 32 s on 4 vCPUs (Intel Xeon).", "r²SCAN single point (10 atoms, 576 k-points): 27 s on 4 vCPUs (AMD EPYC).", "Together these used 9.8 vCPU-minutes."]}}